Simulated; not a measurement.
{"formula": "Na2PH", "space_group": "Cmcm", "property": "relaxed structure and formation energy", "method": {"name": "r²SCAN", "program": "dft", "known_error": "On compounds other than oxides and halides in our tests, it missed measured formation enthalpies by 0.06 eV per atom and volumes by 1.6% on average. Its competing phases and elements may have used any of our builds. Put on one zero, their energies agreed within 0.13 meV per atom in nine of ten, but about one magnetic run in fifty ended in another state."}, "notes": ["A learned potential took the relaxation's first steps, and DFT finished it. No distortion of lower symmetry was looked for, except any that an order of spins or orbitals brings, so the crystal may be unstable against one.", "The hull is built from a list of measured and predicted phases of these elements, in the same method. Most of those were relaxed by a learned potential and then loosely by DFT, which in a few left the potential's cell as it was.", "The formation energy leaves out zero-point energy, which matters with so much hydrogen.", "The formation energy is relative to bcc Na, black P (measured enthalpies usually start from red P or else from white P, which lies higher) and H₂ molecules.", "Our list of phases has no other structure of this formula, so none was compared.", "The gap in r²SCAN is typically 20 to 30% too narrow, by our tests."], "structure": {"cell": {"a": 7.079, "b": 6.43, "c": 7.067}, "sites": [["Na", "8e", 0.247, 0, 0], ["P", "4c", 0, 0.2458, 0.25], ["H", "4c", 0, 0.4697, 0.25]], "relaxed_in": "r²SCAN", "before_relaxation": {"source": "a guess, made by putting other elements into another crystal's structure, and relaxing or resizing it with learned potentials", "space_group": "Cmcm", "cell": {"a": 7.055, "b": 6.394, "c": 7.061}, "sites": [["Na", "8e", 0.2453, 0, 0], ["P", "4c", 0, 0.2484, 0.25], ["H", "4c", 0, 0.4735, 0.25]]}}, "values": {"formation_energy_eV_per_atom": -0.442, "energy_above_hull_meV_per_atom": 0, "cohesive_energy_eV_per_atom": 2.41, "band_gap_eV": 1.91, "gap_is_direct": true, "least_direct_gap_eV": 1.91, "density_g_per_cm3": 1.61, "volume_Å3_per_atom": 20.1, "magnetic_order": "none", "dimensions_of_bonding": 3, "is_polar": false, "nearest_neighbours_Å": {"P–H": 1.44, "Na–H": 2.52}, "neighbours": {"Na": "2 H at 2.52 Å (90° apart) and 4 P (2 at 2.95 and 2 at 3.00 Å)", "P": "1 H at 1.44 Å and 8 Na (4 at 2.95 and 4 at 3.00 Å)", "H": "1 P at 1.44 Å and 4 Na at 2.52 Å"}, "shortest_distances_of_other_pairs_Å": {"Na–Na": 3.22}, "lowest_mixture_of_other_formulas": [{"formula": "NaH", "space_group": "Fm-3m", "share_of_atoms": 0.5, "formation_energy_eV_per_atom": -0.288, "structure_is_from": "the Materials Project"}, {"formula": "NaP", "space_group": "P2_1/c", "share_of_atoms": 0.5, "formation_energy_eV_per_atom": -0.514, "structure_is_by_analogy": true}], "energy_above_that_mixture_meV_per_atom": -41}, "notes_on_the_results": {"notes": ["The NaP in the mixture lies 4 meV per atom below a measured form, which is in space group P2_12_12_1 (COD 1528277).", "The relaxed crystal is itself among the listed phases, one built by analogy with a form of Na₂AsH.", "No moments survive from a start with parallel spins.", "The band gap is direct, at Γ."]}, "run_times": {"relaxation_and_ground_state": ["The learned potential PET-MAD, first guess at the structure, which DFT may not use (8 atoms): 13 s on 4 vCPUs (AMD EPYC).", "r²SCAN single point, 2 runs (8 atoms): 5 s (72 k-points, spin-polarised) and 7 s (256 k-points) on 4 vCPUs (AMD EPYC).", "r²SCAN relaxation (8 atoms, 72 k-points, 5 steps): 8 s on 4 vCPUs (AMD EPYC).", "r²SCAN single point with band energies, 2 runs (8 atoms, 72 k-points): 3 s (bands at 4 k-points) and 10 s (bands at 91 k-points) on 4 vCPUs (AMD EPYC).", "Together these used 3.1 vCPU-minutes."]}}